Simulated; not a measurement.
{"formula": "IrH2Br6", "space_group": "C2/c", "property": "band gap", "method": {"name": "HSE06, without phonons or spin–orbit coupling", "program": "The DFT code (and the DFT code for the ground state's spin–orbit coupling)", "known_error": "In our one test on a magnet of a 4d or 5d metal HSE06's gap was about 2 eV wider than the measured one, and in 44 magnetic insulators of 3d metals it missed by 0.7 eV on average."}, "notes": ["HSE06 with spin–orbit coupling isn't set up here for magnets.", "Spin–orbit coupling, which is left out, may change this gap.", "An atomic sphere holds only a third to three quarters of a 4d or 5d ion's spin.", "Coordinates of k are in the reciprocal axes of the conventional cell.", "The remaining notes are on the crystal's structure and ground state.", "The ground state's two gaps alone don't show whether spin–orbit coupling has inverted the bands.", "The magnetic orders were compared without spin–orbit coupling, which is strong on Ir, and can change which is lowest.", "r²SCAN+rVV10 can choose the wrong magnetic order, or give one to a crystal that really has none."], "caution": "The crystal's structure or ground state is in some doubt; see the notes after the results.", "values": {"band_gap_eV": 0.96, "gap_type": "direct", "valence_top_at": "zone-boundary point k = (1, 0, 0)", "conduction_bottom_at": "zone-boundary point k = (1, 0, 0)", "least_direct_gap_eV": 0.96, "band_gap_with_spin_orbit_eV": null, "sizes_of_the_largest_moments_within_atomic_spheres_μB": {"Ir": 0.51, "Br": 0.1}}, "structure": {"cell": {"a": 13.949, "b": 11.341, "c": 6.353, "beta": 114.44}, "sites": [["Ir", "4e", 0, 0.0832, 0.25], ["H", "8f", 0.1225, 0.4797, 0.8551], ["Br", "8f", 0.1066, 0.0781, 1.0169], ["Br", "8f", 0.117, 0.2293, 0.5051], ["Br", "8f", 0.1346, 0.4051, 0.0493]], "relaxed_in": "r²SCAN+rVV10", "starting_structure": "a calculated one from the Alexandria database"}, "ground_state": {"method": "r²SCAN+rVV10", "program": "The DFT code, and the DFT code for spin–orbit coupling, in r²SCAN's locally collinear form", "energy_above_hull_meV_per_atom": 46, "band_gap_eV": 0.14, "band_gap_with_spin_orbit_eV": 0.3, "magnetic_order": "antiferromagnetic"}, "notes_on_the_results": {"notes": ["The remaining notes are on the crystal's structure and ground state.", "The crystal's relaxation moved far from the starting structure.", "Spin–orbit coupling takes the ground state's largest spin moment from 0.45 to 0.16 μB.", "The two runs' gaps are 0.30 eV with the coupling and 0.15 eV without it. The gap with the coupling is given as it stands, so its difference from the ground state's own gap includes the change of PAW data. The spins' common axis was held where it started, and another may be lower in energy.", "With spin–orbit coupling, Ir's spin density can point many ways within each atom, and r²SCAN has no unique form for that. The run with it takes the locally collinear form, which follows the spin's direction at each point. The gap and Ir's spin can depend strongly on that choice, and on the code. The projected form, which is the DFT code's default and takes only the spin along one axis, tends to give narrower gaps, and the multicollinear form wider ones. None is known to be the most accurate."]}, "run_times": {"this_property": ["HSE06 single point with band energies, 3 runs (18 atoms, 18 k-points, spin-polarised): from 83 s (bands at 6 k-points) to 2.3 min (bands at 5 k-points) on 16 vCPUs (Intel Xeon), summing to 5.2 min.", "PBEsol+U single point, 5 runs (18 atoms, 9 k-points, spin-polarised): 12 to 23 s each on 4 vCPUs (Intel Xeon), summing to 89 s.", "PBEsol+U search for the lowest filling of the orbitals (18 atoms, 9 k-points, spin-polarised, light settings): 73 s on 4 vCPUs (Intel Xeon).", "Together these used 94 vCPU-minutes."]}}